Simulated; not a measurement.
{"formula": "Ni2O(SO4)", "space_group": "I4_1/amd", "property": "effective masses", "method": {"name": "r²SCAN+U without spin–orbit coupling or phonons, as the bare bands' conductivity masses, averaged over each edge's carriers at 300 K", "program": "The DFT code and BoltzTraP2 26.3.1"}, "notes": ["A carrier's mass is the harmonic mean over directions.", "The distance to the next band is the least at one k-point, among the states within 0.1 eV of the edge.", "The moments are held in their order, which a real crystal may have lost at 300 K. Another order, even of nearly the same energy, can halve or double a heavy mass.", "Values are capped at 50 mₑ. A heavier mass is only rough, and the interpolation's noise can make it far too light.", "These masses can depend strongly on the U, and with the same U two codes differed by a quarter in one of our tests. Real carriers in such a crystal may hop as small polarons, which are left out.", "Coordinates of k are in the reciprocal axes of the conventional cell.", "The remaining notes are on the crystal's structure and ground state.", "In our tests on oxides of divalent Mn or Ni, the gap in r²SCAN with a U was mostly too narrow, by up to 1.8 eV.", "r²SCAN+U can choose the wrong magnetic order, or give one to a crystal that really has none."], "caution": "Some of these results are doubtful; see the notes after them.", "values": {"electron_mass_mₑ": 6.1, "electron_masses_by_direction_mₑ": {"in the ab plane": 4.1, "along c": "over 50"}, "electron_density_of_states_mass_mₑ": 21, "effective_density_of_conduction_states_at_300_K_per_cm3": 2.4e+21, "conduction_bottom_at": "zone-boundary point k = (0.5, 0.5, 0.5)", "distance_to_the_next_conduction_band_of_its_spin_eV": 0.0, "hole_mass_mₑ": 5.2, "hole_masses_by_direction_mₑ": {"in the ab plane": 6.9, "along c": 3.5}, "hole_density_of_states_mass_mₑ": 6.1, "effective_density_of_valence_states_at_300_K_per_cm3": 3.7e+20, "valence_top_at": "Γ", "distance_to_the_next_valence_band_of_its_spin_eV": 0.29}, "structure": {"origin_choice": 2, "cell": {"a": 5.422, "c": 11.876}, "sites": [["Ni", "8c", 0, 0, 0], ["S", "4b", 0, 0.25, 0.375], ["O", "4a", 0, 0.75, 0.125], ["O", "16h", 0, 0.0239, 0.3059]], "relaxed_in": "r²SCAN+U (U = 2.4 eV on Ni)", "starting_structure": "a calculated one from the Alexandria database"}, "ground_state": {"method": "r²SCAN+U", "program": "dft", "energy_above_hull_meV_per_atom": 73, "magnetic_order": "antiferromagnetic"}, "notes_on_the_results": {"notes": ["Electrons, whose edge lies at the zone-boundary point k = (0.5, 0.5, 0.5): 4.07 mₑ in the ab plane and 230 along c, with a harmonic mean of 6.06. Their density-of-states mass, with all bands and valleys, is 20.7 mₑ. Two bands of one spin meet at the edge, to within 5 meV."], "on_the_method": {"known_error": "We have no test on magnets or on bands as narrow as its electrons' and holes', whose masses depend strongly on the functional and the U, and whose real carriers often hop as small polarons."}}, "run_times": {"this_property": ["r²SCAN+U single point with band energies, 6 runs (16 atoms, 200 k-points, spin-polarised): from 12 s (bands at 1 k-point) to 39 s (bands at 320 k-points) on 16 vCPUs (AMD EPYC), summing to 2.9 min.", "BoltzTraP2, band interpolation and Boltzmann transport (16 atoms, 12 bands, 567 irreducible k-points): 9 s on 4 vCPUs (Intel Xeon).", "Together these used 47 vCPU-minutes."]}}